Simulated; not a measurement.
{"property": "capture of carriers at a defect's level", "host": "β-Si₃N₄", "formula": "Si3N4", "space_group": "P6_3/m", "defect": "S on a site of N", "symbol": "S_N", "level": "(0/-1)", "lies_on": "site 1 of N's 2 kinds (3 Si at a mean 1.73 Å in the crystal)", "series": ["Capture at the levels of S_N in β-Si₃N₄", "Capture at the (0/-1) level of S_N in β-Si₃N₄, alone and with a neighbouring defect", "Capture at the (0/-1) level of defects on a site of N in β-Si₃N₄", "Capture at the (0/-1) level of S on an anion's site, in several hosts"], "method": "Every value is calculated by DFT, and not measured, in our plane-wave PAW DFT code. Each is under its method's name: the screened hybrid HSE06; DD-r²SCAN, which is r²SCAN with a share of 1/ε∞ = 0.248 of unscreened exact exchange; the middle-range hybrid HISS; or plain r²SCAN, whose gap is too narrow. The cell has 168 sites, on r²SCAN's lattice, with one mean-value k-point and smooth cutoffs centred on 480 eV (HSE06 and HISS) and 510 eV (DD-r²SCAN and r²SCAN). Each charge's start came from a search of many sites, shapes and spins in r²SCAN and HSE06. HSE06 relaxed those starts. To find two states that a downhill path joins, one charge's structure is then given the other charge and relaxed. Each method relaxed both states at those spins, and followed each along the line through the minima, with closed shells kept unpolarised. Lower electronic states were searched for at both minima's structures, and not at the other points. The points take a looser SCF tolerance than the default, which moved a test's energy by under 0.2 meV. Where the carrier leaves its orbital on the defect, the difference of the two curves is extended as a straight line. Levels have Kumagai and Oba's correction (Phys. Rev. B 89, 195205), and count from that method's own band edges. The ions beyond the cell are added, as a second vibration that a point charge displaces, to the relaxation energies, Huang–Rhys factors, light, barriers and cross-sections. Cross-sections follow Alkauskas, Yan and Van de Walle (Phys. Rev. B 90, 075202), on each method's anharmonic curves. All take HSE06's electron–phonon coupling with the bands within 26 meV of the edge, uncorrected for the cell's charge, and a point charge's Sommerfeld factor at HSE06's harmonic mean mass. That analysis is by our own code. There is no spin–orbit coupling, dispersion term, vibrational entropy or narrowing of the gap by vibrations.", "lab_check": {"result": "This kind missed most of the marks that were set before it was compared with measurements. Only its levels passed. The figures are HSE06's, mostly for Si, Ge and GaN, and no gate oxide or silicon nitride was checked.", "levels": "Passed in HSE06 and DD-r²SCAN, and missed in the other two. 55 of 57 were found, and missed by 0.13 eV on average (10% of the gap), and by up to 0.67. DD-r²SCAN's missed by 0.13, HISS's by 0.18 and r²SCAN's by 0.28. Differences within a host missed by 0.14 eV, which is 90% of their mean size, though those over 0.2 eV had the right sign in 93% of pairs. The only three in oxides (Ga₂O₃ and ZnO) were all about 0.4 eV too shallow (34 to 71% of their depth). HSE06's gaps of GaN and AlN are 8% too narrow, and the other hybrids' 5 to 16% too wide. Oxides' gaps may be further off.", "relaxation_energies": "Missed. 20 were too large by 0.17 eV on average (53% of the measured mean), as an offset and not a factor, and the other hybrids' were larger still. In GaN about 0.07 eV of that comes from how the measured ones are defined. Changes within a host were good to 28%, and those over 0.1 eV had the right sign in 96% of pairs. Ten phonon energies were 37% too low, largely as they leave out the ions beyond the cell.", "light": "Missed. All 16 energies were too low, by 0.45 eV on average (17%; DD-r²SCAN's missed by 12% and HISS's by 11%) and by up to 1.3 in ZnO, though changes over 0.2 eV within a host all had the right sign. Ten widths in GaN were within 11% on average, but their order was unreliable.", "cross_sections": "Missed badly. 30 of 44 got a value. The 16 that release under three times their relaxation energy were off by a median factor of 10, and by up to 10⁵. The other 14 were off by a median factor of about 6,000, and by up to 10¹⁰ or more, nearly all too low, as were all 7 at attractive centres.", "barriers": "Missed. The cross-sections' own had a value for only 11, which missed by 0.02 eV on average, or as much as their size. Of the 16 classical barriers on the curves, 8 were under 0.1 eV, and the rest were 0.12 to 2.3 eV. So a high barrier or a small cross-section here doesn't show that the real capture is slow."}, "known_error": "A random sample, of 69 levels of 25 defects, was repeated in HSE06 in a cell about twice as large, at one k-point. In gaps over 2 eV the levels moved by 0.3% of the gap on average, the relaxation energies by 1.5% of their mean and the barriers by 5% of theirs. In narrower gaps those were 1.3%, 7% and 27%, the last mostly in a few cases. Cross-sections typically moved under twofold, but at worst by over 10⁵ (in Ge). By the later, fuller set of those repeats, about one in nine distances between the minima, and one in seven Huang–Rhys factors, moved by 10% or more. Searching 26 crossings in all coordinates changed their barriers by about 20% of their mean, and lowered 5 by over 0.1 eV. In a small cell, VASP's HSE06 repeated 172 sums of the two relaxation energies to 0.3% of their mean in the wider gaps, and to 0.5% in the narrower. In one more it ended in another electronic state, and was 55% higher. A barrier that rests on an extended curve is rough. Searching 47 defects again, with three times the random moves, found a state that was over 0.1 eV lower at 5 of their 154 stable charges (3%), all in oxides.", "definitions": "Q is the mass-weighted distance along the straight line from the higher charge's minimum (x = 0) to the lower's (x = 1). A charge's relaxation energy is its energy at the other's structure above its own minimum. Its phonon energy is from the cell's curvature along Q about that minimum, and its Huang–Rhys factor counts the phonons in its relaxation. A barrier on the curves is the least classical energy at which the two states meet, with the carrier at its band's edge. Tunnelling or a crossing off the line can make a real activation energy far lower, and a repulsive centre's field adds to it. Marcus's is (released − λ)²/4λ, for the mean relaxation energy λ, where the two are within twofold. A capture is inverted if it releases more than the final charge's relaxation energy. Light's energies are vertical ones, between the level and that band's edge. They're given where they lie in the gap and both charges keep the carrier on the defect, and don't show that it glows. A width is at half height, for a Gaussian. It takes one vibration along the line for all those in the cell, and so is narrower than they would give wherever soft and stiff ones both take part. A cross-section is for direct capture by many phonons alone, into one final structure, and is the coefficient over √(3kT/m), with the density-of-states mass. It leaves out capture through excited or hydrogen-like states, other vibrations, Auger capture and light, so a real one can be far larger. The carrier is taken to be in its band, though many oxides trap holes by themselves. A host's atom between the sites, with an empty site beside it, has sometimes just swung aside by about 1 Å, with its bonds whole. A small v is a vacancy.", "notes_with_values_in_HSE06_unless_they_name_another_method": ["Some of these results are doubtful; see the notes after them."], "band_gap_eV": {"HSE06": 5.77, "DD-r²SCAN": 6.95, "HISS": 6.62, "r²SCAN": 4.99}, "level_above_valence_band_eV": {"HSE06": 3.65, "DD-r²SCAN": 4.4, "HISS": 4.36, "r²SCAN": 3.1}, "distance_between_the_minima_u½Å": {"HSE06": 2.22, "DD-r²SCAN": 2.19, "HISS": 2.22, "r²SCAN": 2.16}, "longest_move_of_an_atom_Å": {"HSE06": 0.38, "DD-r²SCAN": 0.38, "HISS": 0.39, "r²SCAN": 0.37}, "part_of_each_relaxation_energy_from_ions_beyond_the_cell_eV": 0.21, "states": [{"charge": 0, "net_spin_μB": 1, "structure_in_HSE06": "One Si lies between the sites, with 3 N at 1.74 to 1.76 Å. One S lies on a 3-fold site of N, with 2 Si at 2.05 to 2.06 Å. A 4-fold site of Si is empty, 1.22 Å from the Si and 1.54 Å from the S. Those two atoms are 2.75 Å apart.", "relaxation_energy_eV": {"HSE06": 1.27, "DD-r²SCAN": 1.32, "HISS": 1.36, "r²SCAN": 1.22}, "phonon_energy_meV": {"HSE06": 41, "DD-r²SCAN": 43, "HISS": 43, "r²SCAN": 41}, "Huang_Rhys_factor": {"HSE06": 28.0, "DD-r²SCAN": 28.0, "HISS": 29.0, "r²SCAN": 26.0}}, {"charge": -1, "net_spin_μB": 0, "structure_in_HSE06": "One Si lies between the sites, with 3 N at 1.83 to 1.90 Å. One S lies on a 3-fold site of N, with 2 Si at 2.04 to 2.05 Å. A 4-fold site of Si is empty, 1.60 Å from the Si and 1.49 Å from the S. Those two atoms are 3.08 Å apart.", "relaxation_energy_eV": {"HSE06": 1.38, "DD-r²SCAN": 1.43, "HISS": 1.47, "r²SCAN": 1.32}, "phonon_energy_meV": {"HSE06": 46, "DD-r²SCAN": 48, "HISS": 48, "r²SCAN": 46}, "Huang_Rhys_factor": {"HSE06": 27.0, "DD-r²SCAN": 27.0, "HISS": 28.0, "r²SCAN": 26.0}}], "electron_capture": {"reaction": "S_N(0) + e⁻ → S_N(-1)", "centre": "neutral", "energy_released_eV": {"HSE06": 2.11, "DD-r²SCAN": 2.55, "HISS": 2.26, "r²SCAN": 1.89}, "barrier_on_the_curves_eV": {"r²SCAN": 0.07}, "Marcus's_barrier_eV": {"HSE06": 0.12, "DD-r²SCAN": 0.25, "HISS": 0.13, "r²SCAN": 0.08}, "emitted_light_eV": {"HSE06": 0.73, "DD-r²SCAN": 1.12, "HISS": 0.8, "r²SCAN": 0.57}, "its_width_at_0_K_eV": {"DD-r²SCAN": 0.66}, "absorbed_light_that_frees_the_carrier_eV": {"HSE06": 3.39, "DD-r²SCAN": 3.87, "HISS": 3.63, "r²SCAN": 3.12}, "direct_multiphonon_cross_section_at_300_K_cm²": {"HSE06": 2.4e-16, "DD-r²SCAN": 1.5e-17, "HISS": 1.8e-16, "r²SCAN": 5e-16}, "its_range_among_the_hybrids_in_decades": 1.2, "in_HSE06": {"coupling_eV_per_u½Å": 0.017, "coupling_taken_at": "S_N(-1)", "Sommerfeld_factor_at_300_K": 1.0, "coefficient_at_300_K_cm³_per_s": 3.3e-09, "cross_section_cm²": {"150 K": 2.1e-16, "450 K": 3e-16}, "its_activation_energy_near_300_K_eV": 0.01}}, "hole_capture": {"reaction": "S_N(-1) + h⁺ → S_N(0)", "centre": "attractive", "energy_released_eV": {"HSE06": 3.65, "DD-r²SCAN": 4.4, "HISS": 4.36, "r²SCAN": 3.1}, "barrier_rests_on_an_extended_curve_in": "HSE06, DD-r²SCAN, HISS and r²SCAN", "barrier_on_the_curves_eV": {"DD-r²SCAN": "over 2.5"}, "Marcus's_barrier_eV": {"HSE06": 1.02, "DD-r²SCAN": 1.67, "HISS": 1.53, "r²SCAN": 0.66}, "emitted_light_eV": {"HSE06": 2.38, "DD-r²SCAN": 3.08, "HISS": 3.0, "r²SCAN": 1.87}, "its_width_at_0_K_eV": {"HSE06": 0.62, "DD-r²SCAN": 0.64, "HISS": 0.65, "r²SCAN": 0.61}, "absorbed_light_that_frees_the_carrier_eV": {"HSE06": 5.04, "DD-r²SCAN": 5.83, "HISS": 5.83, "r²SCAN": 4.41}, "doubts_on_the_cross_section": "An attractive centre often captures much faster through its hydrogen-like states.", "direct_multiphonon_cross_section_at_300_K_cm²": {"HSE06": 4.7e-23, "DD-r²SCAN": "under 1e-24", "HISS": "under 1e-24", "r²SCAN": 5.7e-20}, "in_HSE06": {"coupling_eV_per_u½Å": 0.029, "coupling_taken_at": "S_N(0)", "Sommerfeld_factor_at_300_K": 21.0, "coefficient_at_300_K_cm³_per_s": 5.5e-16, "cross_section_cm²": {"150 K": 1.9e-23, "450 K": 2.4e-22}, "its_activation_energy_near_300_K_eV": 0.08}}, "agreement_between_methods": {"the_level_lies": {"in the gap's upper half": "HSE06, DD-r²SCAN, HISS and r²SCAN"}, "the_lower_barrier_on_the_curves_is": {"the electron's": "HSE06, DD-r²SCAN, HISS and r²SCAN"}, "the_electron's_capture_is": {"inverted": "HSE06, DD-r²SCAN, HISS and r²SCAN"}, "the_hole's_capture_is": {"inverted": "HSE06, DD-r²SCAN, HISS and r²SCAN"}, "range_of_λ_among_the_hybrids_as_percent_of_its_mean": 6}, "atoms_in_HSE06": {"orbital_that_takes_the_carrier": "By Löwdin's projections at x = 0.5 and one k-point, which can make like atoms differ, it has 65% on Si1 (mostly p) and 7% on N1 (mostly p), and 2% on the half of the atoms that is furthest from the defect.", "bonds_and_near_distances_that_change_most_Å_from_0_to_-1": ["Si1–N3 1.759 → 1.895", "Si1–N2 1.759 → 1.895", "Si1–N1 1.738 → 1.828", "N3–Si5 1.733 → 1.709", "Si6–N2 1.733 → 1.709", "N3–Si4 1.722 → 1.699"], "columns": "atom | place at x = 0, in Å from the defect's middle | move to x = 1, in Å | moments at x = 0 and 1, in μB | Bader charges likewise", "nearest_atoms": ["Si1 | -1.11 0.71 0.00 | -0.36 0.12 0.00 | 0.52 0.00 | 2.39 1.68", "S1 | 1.17 -0.81 0.00 | -0.03 0.03 0.00 | 0.00 0.00 | -1.49 -1.48", "N1 | -1.58 -0.97 0.00 | 0.03 -0.03 0.00 | 0.08 0.00 | -2.39 -2.39", "N2 | -0.28 1.15 -1.49 | -0.04 0.00 0.02 | 0.06 0.00 | -2.38 -2.37", "N3 | -0.28 1.15 1.49 | -0.04 0.00 -0.02 | 0.06 0.00 | -2.39 -2.37", "Si2 | 3.12 -0.16 0.00 | -0.02 -0.02 0.00 | 0.00 0.00 | 3.12 3.11", "Si3 | 1.12 -2.87 0.00 | 0.00 0.03 0.00 | 0.00 0.00 | 3.12 3.11", "N4 | -1.06 3.31 0.00 | 0.05 0.09 0.00 | 0.05 0.00 | -2.38 -2.39", "Si4 | -0.26 2.87 1.49 | 0.01 -0.02 -0.01 | 0.02 0.00 | 3.19 3.19", "Si5 | -0.09 0.11 2.86 | -0.01 0.02 -0.04 | 0.01 0.00 | 3.19 3.18", "Si6 | -0.10 0.11 -2.86 | -0.01 0.02 0.04 | 0.01 0.00 | 3.19 3.18", "N5 | -4.87 1.45 0.00 | -0.06 0.00 0.00 | 0.01 0.00 | -2.40 -2.40"]}, "curves_in_HSE06": {"columns": "x | Q in u½Å | the cell's energy in eV above its own minimum, of S_N(0) | of S_N(-1). Brackets mark a point that the curve leaves out, as one charge's electrons are changing their state there or before it, and a dash one that wasn't obtained.", "points": ["-1.90 | -4.22 | (2.301) | –", "-1.30 | -2.89 | 1.353 | (4.169)", "-0.80 | -1.79 | 0.570 | 3.145", "-0.37 | -0.82 | 0.128 | 2.049", "0.00 | 0.00 | 0.000 | 1.178", "0.25 | 0.56 | 0.064 | 0.685", "0.50 | 1.11 | 0.263 | 0.311", "0.75 | 1.67 | 0.598 | 0.079", "1.00 | 2.22 | 1.068 | 0.000", "1.33 | 2.97 | 1.887 | 0.140", "1.69 | 3.76 | 2.964 | 0.591", "2.07 | 4.61 | (4.188) | 1.381", "2.50 | 5.56 | – | 2.569"]}, "host_crystal": {"primitive_cell_Å": ["0.0000 0.0000 -2.9061", "3.8027 -6.5865 0.0000", "-7.6055 0.0000 0.0000"], "supercell_matrix": [[0, 2, 1], [0, 1, -1], [-4, -1, 0]], "nearest_image_Å": 13.2, "means_over_directions_in_r²SCAN": {"optical_permittivity": 4.02, "static_permittivity": 7.75, "mean_longitudinal_optical_phonon_meV": 130}, "masses_of_one_band_and_valley_in_HSE06": {"electron": {"density_of_states": 0.71, "harmonic_mean": 0.47}, "hole": {"density_of_states": 1.0, "harmonic_mean": 0.96}}}, "notes_on_the_results": {"notes_with_values_in_HSE06_unless_they_name_another_method": ["S_N(0) is never the lowest charge (a negative U), by at least 0.26 eV: +1 and -1 are equal at 3.91 eV from the valence band's edge."]}, "run_times": ["HSE06 relaxation and search for lower electronic states in our DFT code, 3 runs (168 atoms): 16 to 22 s each on one H200.", "HSE06 in our DFT code: both charges' relaxations, the points of both curves, and the searches for lower electronic states (168 atoms): 116 s on one H200.", "HSE06 relaxation of the perfect supercell, and band edges in the primitive cell, in our DFT code (168 atoms): 27 s on one H200.", "HSE06 electron–phonon couplings with the band edges in our DFT code (168 atoms): 88 s on one H200.", "DD-r²SCAN in our DFT code: both charges' relaxations, the points of both curves, and the searches for lower electronic states (168 atoms): 161 s on one H200.", "DD-r²SCAN relaxation of the perfect supercell, and band edges in the primitive cell, in our DFT code (168 atoms): 17 s on one H200.", "HISS in our DFT code: both charges' relaxations, the points of both curves, and the searches for lower electronic states (168 atoms): 168 s on one H200.", "HISS relaxation of the perfect supercell, and band edges in the primitive cell, in our DFT code (168 atoms): 37 s on one H200.", "r²SCAN in our DFT code: both charges' relaxations, the points of both curves, and the searches for lower electronic states (168 atoms): 585 s on 32 vCPUs (Intel Xeon).", "r²SCAN relaxation of the perfect supercell, and band edges in the primitive cell, in our DFT code (168 atoms): 12 s on 32 vCPUs (AMD EPYC)."]}